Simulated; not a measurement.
{"formula": "C19H15ClN2O", "space_group": "P-1", "property": "orbital make-up of the electronic states", "method": {"name": "r²SCAN+rVV10, with Löwdin's projections of the states", "program": "our DFT code", "known_error": "In our tests on 61 crystals, our DFT code and VASP agreed within 0.05 eV on a centre and 1 point on a share nine times in ten, but another choice of orbitals often changes a share by 10 to 60% of itself, and typically moves a centre by 0.1 eV, or by 0.3 for an early metal's d and 0.7 for a metal's p."}, "notes": ["Our DFT code projects the states on free atoms' orbitals, made orthogonal by Löwdin's method, and our own script averages over energy, so counts and shares are approximate.", "A shell's centre is the mean energy of the middle 80% of its filled states, over all its element's atoms, and its marks are the means around their 10% and 90% points. Its count includes its share of the bonds, so a formally empty shell has one too.", "Energies are from the valence-band top, and states are counted down to −12 eV. A shell may have gaps between its marks, so its centre is a mean and needn't be a level. Weight in a distant band can pull a mark far out, and the centre too.", "The shares of the highest filled and the lowest empty state are means over any states that are degenerate with them. Those within 0.3 eV can differ, since a flatter band nearby can outweigh that state.", "The rest of the states lies in shells that aren't named, such as most elements' outer s, or in no orbital, as between the atoms."], "caution": "Some of these results are doubtful; see the notes after them.", "values": {"filled_shells": {"C 2p": {"electrons_per_atom": 2.7, "centre_eV": -5.46, "lower_mark_eV": -10.0, "upper_mark_eV": -1.6}, "H 1s": {"electrons_per_atom": 0.6, "centre_eV": -6.66, "lower_mark_eV": -10.4, "upper_mark_eV": -3.9}, "O 2p": {"electrons_per_atom": 4.6, "centre_eV": -5.51, "lower_mark_eV": -9.7, "upper_mark_eV": -1.7}, "N 2p": {"electrons_per_atom": 3.8, "centre_eV": -5.43, "lower_mark_eV": -9.8, "upper_mark_eV": -1.0}, "Cl 3p": {"electrons_per_atom": 5.1, "centre_eV": -3.96, "lower_mark_eV": -7.3, "upper_mark_eV": -2.4}}, "shares_within_0.3_eV_of_the_valence_band_top_percent": {"C 2p": 62, "N 2p": 31, "O 2p": 2, "Cl 3p": 1, "H 1s": 1, "the rest": 3}, "shares_within_0.3_eV_of_the_conduction_band_bottom_percent": {"C 2p": 74, "N 2p": 19, "O 2p": 3, "the rest": 4}, "shares_of_the_highest_filled_state_percent": {"C 2p": 63, "N 2p": 33, "O 2p": 1, "H 1s": 1, "the rest": 2}, "shares_of_the_lowest_empty_state_percent": {"C 2p": 74, "N 2p": 19, "O 2p": 2, "the rest": 4}}, "structure": {"cell": {"a": 8.57, "b": 8.794, "c": 10.791, "alpha": 69.18, "beta": 85.23, "gamma": 79.19}, "sites": [["C", "2i", 0.0049, 0.1832, 0.4026], ["C", "2i", 0.0083, 0.221, 0.1318], ["C", "2i", 0.0117, 0.2437, 0.9904], ["C", "2i", 0.1382, 0.7053, 0.084], ["C", "2i", 0.1353, 0.7742, 0.7956], ["C", "2i", 0.1358, 0.7932, 0.6631], ["C", "2i", 0.1266, 0.3902, 0.7031], ["C", "2i", 0.1479, 0.1736, 0.3339], ["C", "2i", 0.1682, 0.7947, 0.1613], ["C", "2i", 0.1524, 0.1891, 0.2005], ["C", "2i", 0.1863, 0.4265, 0.5745], ["C", "2i", 0.1888, 0.2442, 0.8035], ["C", "2i", 0.2504, 0.57, 0.079], ["C", "2i", 0.3088, 0.7514, 0.23], ["C", "2i", 0.307, 0.3139, 0.5444], ["C", "2i", 0.3116, 0.1299, 0.7732], ["C", "2i", 0.3668, 0.1664, 0.6416], ["C", "2i", 0.39, 0.5249, 0.1501], ["C", "2i", 0.4203, 0.616, 0.2249], ["H", "2i", -0.0029, 0.8286, 0.4939], ["H", "2i", 0.0347, 0.4778, 0.7283], ["H", "2i", 0.0807, 0.8987, 0.1669], ["H", "2i", 0.141, 0.542, 0.4982], ["H", "2i", 0.2459, 0.7605, 0.8429], ["H", "2i", 0.2279, 0.4984, 0.0208], ["H", "2i", 0.259, 0.1518, 0.3833], ["H", "2i", 0.2639, 0.1823, 0.0443], ["H", "2i", 0.3314, 0.8223, 0.2887], ["H", "2i", 0.3547, 0.3432, 0.444], ["H", "2i", 0.3416, 0.9696, 0.9646], ["H", "2i", 0.4593, 0.0776, 0.6182], ["H", "2i", 0.483, 0.9289, 0.8533], ["H", "2i", 0.4742, 0.4175, 0.1472], ["H", "2i", 0.5292, 0.5812, 0.2803], ["O", "2i", 0.2934, 0.1734, 0.1392], ["N", "2i", 0.1509, 0.2118, 0.9377], ["N", "2i", 0.3728, -0.0151, 0.8693], ["Cl", "2i", 0.3163, 0.7848, 0.5775]], "relaxed_in": "r²SCAN+rVV10", "starting_structure": "a measured one from the Crystallography Open Database"}, "ground_state": {"method": "r²SCAN+rVV10", "program": "our DFT code", "energy_above_hull_meV_per_atom": 226, "magnetic_order": "none"}, "notes_on_the_results": {"notes": ["What a shell has below the lowest energy that is counted, as in the 2s bands of N, O and F, is left out, so its count can be short. That limit may run through a band here, so the marks and centres of C 2p and H 1s may depend on it.", "The remaining notes are on the crystal's structure and ground state.", "Its volume ends 9% smaller and its cell's b ends 7% shorter than in the measured structure from which it began. The calculation leaves out thermal and zero-point expansion.", "In our tests on crystals of molecules, so narrow a gap in r²SCAN+rVV10 was typically 25 to 40% narrower than HSE06's, which may itself be too narrow."]}, "run_times": {"this_property": ["Our DFT code, r²SCAN+rVV10 single point with density of states (76 atoms, 3×3×3 k-mesh, 294-point k-mesh for the density of states): 7.1 min on 16 vCPUs (Intel Xeon)."]}}